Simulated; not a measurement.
{"formula": "Sc2ZrRu3", "space_group": "P-3m1", "property": "optical response and colour of a metal", "method": {"name": "r²SCAN", "program": "dft", "known_error": "In our tests on 21 metals, its reflectance near 633 nm missed the measured one by 4 percentage points in the median, but by 19 to 28 in copper, TiN and AuAl₂, and in an earlier test by 38 in VN."}, "notes": ["The spectrum is that of independent particles, without local fields or spin–orbit coupling. The free electrons' damping isn't calculated, but taken as 0.1 eV. The transitions between bands are smeared by 0.1 eV, and their lifetimes, which would smooth peaks and dips, are left out.", "A reflectance is a flat surface's at normal incidence, and the colour is that of its mirror reflection in daylight. They and ε are means over polarisations. The film is free-standing and has that mean ε, and the sunlight is AM1.5G. The sphere is far smaller than the wavelength, and a value for a range is a mean over photon energy. The dip is the lowest clear local minimum from 390 to 750 nm, and its place is only rough.", "The lowest plasmon is taken as the first energy at which ε₁ rises through zero with an ε₂ under 2, or under 5 if that zero is sharp. The strongest peak of energy loss can lie far higher. Over 8 eV ε₁ often grazes zero, so the plasmon can be many eV wide, and another zero could have counted. Its energy hasn't been tested against measurement."], "structure": {"cell": {"a": 4.548, "c": 11.112}, "sites": [["Sc", "1a", 0, 0, 0], ["Sc", "1b", 0, 0, 0.5], ["Sc", "2d", "1/3", "2/3", 0.1624], ["Zr", "2d", "1/3", "2/3", 0.6689], ["Ru", "2c", 0, 0, 0.2514], ["Ru", "2d", "1/3", "2/3", 0.4166], ["Ru", "2d", "1/3", "2/3", 0.9149]], "relaxed_in": "r²SCAN", "starting_structure": "a calculated one from the Alexandria database"}, "values": {"unscreened_plasma_energy_of_free_electrons_eV": 5.65, "least_unscreened_plasma_energy_over_polarisations_eV": 5.57, "polarisation_of_plasmon_and_onset": "none, as they are those of the mean ε", "lowest_plasmon_eV": 11.47, "interband_onset_eV": null, "reflectance_percent": {"450 nm": 43, "550 nm": 48, "633 nm": 46, "650 nm": 45}, "permittivity_at_633_nm": {"ε1": 7.5, "ε2": 17}, "dip_in_reflectance": {"wavelength_nm": 740, "reflectance_percent": 40}, "interband_ε2": {"0.5 eV": 51, "0.75 eV": 20, "1 eV": 7.5, "1.25 eV": 5.9, "1.5 eV": 12, "2 eV": 17, "3 eV": 15, "5 eV": 12}, "colour_CIELAB": {"L*": 74, "a*": -1, "b*": 4, "C*": 4}, "sunlight_absorbed_by_an_opaque_piece_percent": 43, "daylight_through_a_10_nm_film_percent": 26, "width_of_hyperbolic_range_eV": 0.0, "absorption_of_a_small_sphere_in_water_um2_per_um3": {"400 to 700 nm": 12, "700 to 1350 nm": 8.8}, "mean_interband_ε2_from_800_to_2500_nm": 15}, "ground_state": {"method": "r²SCAN", "program": "dft", "energy_above_hull_meV_per_atom": 1, "magnetic_order": "none"}, "notes_on_the_results": {"notes": ["The free electrons' plasma energy is 5.65 eV (5.6 across c and 5.8 along c). The mean ε₁ first rises through zero at 1.43 eV, but with an ε₂ of 11 that is too damped to count as a plasmon. The lowest zero that is sharp, or has little loss, is the plasmon at 11.47 eV.", "Up to 8 eV, the mean ε₂ of the transitions between bands has local peaks of 18 at 2.1 eV and 24 at 3.8 eV. It is already over 1 at 0.3 eV, the lowest energy that is looked at, so no onset is given. A clear window, in which it stays under 1 just above the plasmon, is looked for only where the plasmon lies under 5 eV.", "Between 0.5 and 5 eV, a small sphere of it in water absorbs with its most prominent peak at 1.32 eV, where its cross-section for each volume is 17 μm² per μm³ and ε is −4.7 + 7.9i. By 5 eV that cross-section has risen further, to 44. The sphere's plasmon needs ε₁ near −3.5 and a small ε₂."]}, "run_times": {"this_property": ["r²SCAN single point with independent-particle optics (12 atoms, 400 k-points, 204 bands, k·p interpolation between the k-points): 2.8 min on 4 vCPUs (Intel Xeon)."]}}